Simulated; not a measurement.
{"formula": "Ta4Nb3Pt", "space_group": "P4/mmm", "property": "optical response and colour of a metal", "method": {"name": "r²SCAN", "program": "dft", "known_error": "In our tests on 21 metals, its reflectance near 633 nm missed the measured one by 4 percentage points in the median, but by 19 to 28 in copper, TiN and AuAl₂, and in an earlier test by 38 in VN."}, "notes": ["The spectrum is that of independent particles, without local fields or spin–orbit coupling. The free electrons' damping isn't calculated, but taken as 0.1 eV. The transitions between bands are smeared by 0.1 eV, and their lifetimes, which would smooth peaks and dips, are left out.", "A reflectance is a flat surface's at normal incidence, and the colour is that of its mirror reflection in daylight. They and ε are means over polarisations. The film is free-standing and has that mean ε, and the sunlight is AM1.5G. The sphere is far smaller than the wavelength, and a value for a range is a mean over photon energy.", "The lowest plasmon is taken as the first energy at which ε₁ rises through zero with an ε₂ under 2, or under 5 if that zero is sharp. The strongest peak of energy loss can lie far higher. Over 8 eV ε₁ often grazes zero, so the plasmon can be many eV wide, and another zero could have counted. Its energy hasn't been tested against measurement."], "structure": {"cell": {"a": 6.498, "c": 3.323}, "sites": [["Ta", "4j", 0.249, 0.249, 0], ["Nb", "1b", 0, 0, 0.5], ["Nb", "2e", 0, 0.5, 0.5], ["Pt", "1d", 0.5, 0.5, 0.5]], "relaxed_in": "r²SCAN", "starting_structure": "a calculated one from the Alexandria database"}, "values": {"unscreened_plasma_energy_of_free_electrons_eV": 6.15, "polarisation_of_plasmon_and_onset": "none, as they are those of the mean ε", "lowest_plasmon_eV": 22.1, "interband_onset_eV": null, "reflectance_percent": {"450 nm": 56, "550 nm": 61, "633 nm": 62, "650 nm": 62}, "permittivity_at_633_nm": {"ε1": -5.6, "ε2": 27}, "interband_ε2": {"0.5 eV": 77, "0.75 eV": 53, "1 eV": 42, "1.25 eV": 38, "1.5 eV": 34, "2 eV": 26, "3 eV": 15, "5 eV": 17}, "plasmonic_quality_−ε1/ε2_at_633_nm": 0.21, "colour_CIELAB": {"L*": 82, "a*": 0, "b*": 4, "C*": 4}, "sunlight_absorbed_by_an_opaque_piece_percent": 34, "daylight_through_a_10_nm_film_percent": 18, "width_of_hyperbolic_range_eV": 0.0, "absorption_of_a_small_sphere_in_water_um2_per_um3": {"400 to 700 nm": 13, "700 to 1350 nm": 3.8}, "mean_interband_ε2_from_800_to_2500_nm": 46}, "ground_state": {"method": "r²SCAN", "program": "dft", "energy_above_hull_meV_per_atom": 6, "magnetic_order": "none"}, "notes_on_the_results": {"notes": ["The free electrons' plasma energy is 6.15 eV (6.2 across c and 6.1 along c). The mean ε₁ first rises through zero at 3.55 eV, but with an ε₂ of 14 that is too damped to count as a plasmon. The lowest zero that is sharp, or has little loss, is the plasmon at 22.10 eV.", "Up to 8 eV, the mean ε₂ of the transitions between bands has a local peak of 17 at 5.1 eV. It is already over 1 at 0.3 eV, the lowest energy that is looked at, so no onset is given. A clear window, in which it stays under 1 just above the plasmon, is looked for only where the plasmon lies under 5 eV.", "At 633 nm, depending on the polarisation, it reflects 61% across c and 64% along c, a contrast of 3 points.", "The absorption of a small sphere of it in water has no strong, clear peak between 0.5 and 5 eV, but rises to 31 μm² per μm³ by 5 eV. The sphere's plasmon needs ε₁ near −3.5 and a small ε₂.", "From 3.40 eV to 3.87 eV, ε₁ is negative for one polarisation and positive for another, and that is the widest of several such stretches. But to count as hyperbolic it has to be larger in size than ε₂ in both, and no such range is 0.05 eV wide. Within that stretch it comes nearest at 3.78 eV, where ε is 0.49 + 14i across c and −0.45 + 13i along c."]}, "run_times": {"this_property": ["r²SCAN single point with independent-particle optics (8 atoms, 448 k-points, 82 empty bands): 28 min on 4 vCPUs (AMD EPYC)."]}}